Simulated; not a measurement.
{"formula": "Y3Sc3ReTe2", "space_group": "P-62m", "property": "Bader charges", "method": {"name": "r²SCAN, with Bader's analysis of the density", "program": "our DFT code", "known_error": "In our tests on over 100 crystals, our DFT code's and VASP's mean charges of an element differed by 0.01 e in the median, and by about 0.3 e at most, in perchlorates, where our DFT code's match a calculation with all the electrons."}, "notes": ["A Bader charge is not an oxidation state: in a salt it's usually smaller, and in an alloy it also counts how the atoms share the space.", "Our own script averages the atoms' charges, and gives any maximum of the density on a bond between two like atoms of a non-metal or metalloid to those atoms.", "Electrons between the atoms, as in an electride, count as an atom's unless the density has a maximum there.", "The values leave out spin–orbit coupling."], "structure": {"cell": {"a": 7.926, "c": 4.118}, "sites": [["Y", "3f", 0.3911, 0, 0], ["Sc", "3g", 0.7741, 0, 0.5], ["Re", "1a", 0, 0, 0], ["Te", "2d", "1/3", "2/3", 0.5]], "relaxed_in": "r²SCAN", "starting_structure": "a calculated one from the Open Quantum Materials Database"}, "values": {"mean_charges_e": {"Y": 1.39, "Sc": 1.22, "Re": -4.18, "Te": -1.84}, "mean_basin_volumes_Å3": {"Y": 18.8, "Sc": 14.0, "Re": 46.4, "Te": 39.6}}, "ground_state": {"method": "r²SCAN", "program": "our DFT code", "energy_above_hull_meV_per_atom": 0, "magnetic_order": "none"}, "run_times": {"this_property": ["Our DFT code, r²SCAN single point with Bader charges (9 atoms, 588 k-points): 48 s on 4 vCPUs (Intel Xeon)."]}}